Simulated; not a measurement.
{"formula": "SnF4", "space_group": "Ccce", "property": "refractive index and optical absorption", "method": {"name": "r²SCAN+rVV10 by independent particles, moved to HSE06's gap, without excitons, local fields, phonons or spin–orbit coupling", "program": "dft", "known_error": "In our tests on 54 crystals with direct gaps over 1.2 eV, it missed the refractive index measured below the gap by 3% on average, while Abbe numbers were about a quarter too high, and absorption near the edge was often only half the measured."}, "notes": ["Local fields would lower the index and the absorption most for light polarised perpendicular to its layers. In our tests on four layered semiconductors, that index less the one within the layers was 0.2 to 0.6 too high, so a large birefringence may be half the real one, and a small one many times too small or of the wrong sign.", "The onsets rest on HSE06's gap, which is too narrow in such halides, and leave out excitons, which lower a real edge and so take back part of that error. In our tests on five, that gap lay from 1.5 eV under the measured edge of absorption to 0.3 above it.", "The remaining notes are on the crystal's structure and ground state.", "The gap of a halide in r²SCAN+rVV10 is typically 25 to 35% too narrow, by our tests."], "structure": {"origin_choice": 2, "cell": {"a": 4.89, "b": 9.775, "c": 4.853}, "sites": [["Sn", "4a", 0, 0.25, 0.25], ["F", "16i", 0.183, 0.1378, 0.5613]], "relaxed_in": "r²SCAN+rVV10", "starting_structure": "a calculated one from the Open Quantum Materials Database"}, "values": {"refractive_index_at_long_wavelengths": 1.57, "electronic_permittivity": 2.46, "refractive_index_at_589_nm": 1.58, "refractive_index_at_589_nm_by_polarisation": {"along a": 1.6, "along b": 1.54, "along c": 1.61}, "birefringence_at_long_wavelengths": 0.066, "birefringence_at_589_nm": 0.07, "abbe_number": 59, "onset_of_direct_absorption_at_1_per_μm_eV": 5.59, "onset_above_band_gap_eV": 0.07, "onset_of_direct_absorption_at_10_per_μm_eV": 6.12, "direct_absorption_at_589_nm_per_μm": 0, "efficiency_of_an_ideal_solar_cell_0.5_μm_thick_by_direct_absorption_percent": 0.0}, "ground_state": {"method": "r²SCAN+rVV10", "program": "dft", "energy_above_hull_meV_per_atom": 54, "magnetic_order": "none"}, "notes_on_the_results": {"notes": ["Every transition is moved up by 1.39 eV, which makes the least direct gap 5.52 eV, as in HSE06. That is also its band gap.", "The transition across r²SCAN+rVV10's least direct gap, at Γ, is weak: its Kane energy 2|p|²/m is 0.96 eV, as a mean over polarisations (2.9 along a, 0.00 along b and 0.00 along c). That is summed over the 2 transitions within about 0.03 eV of the lowest. The first transition at that point whose mean Kane energy is 1 eV or more lies 0.12 eV higher.", "Some polarisation reaches 1 per μm at 5.53 eV, and at 5.98 eV all of them do, a spread of 0.46 eV. By axis, it is first reached at 5.53 eV along a, 5.98 eV along b and 5.63 eV along c.", "Up to 13 eV, the mean ε₂, smoothed by 0.1 eV, has peaks of 0.96 at 6.7 eV and 2.5 at 11.5 eV.", "The remaining notes are on the crystal's structure and ground state.", "The crystal's relaxation began in space group P2/c with 10 atoms in the primitive cell, and ended within 0.03 Å of the higher symmetry of space group Ccce.", "The crystal lies 54 meV per atom above another structure of this formula, a measured one (COD 1528582) in space group I4/mmm."]}, "run_times": {"this_property": ["HSE06 single point with band energies (10 atoms, 48 k-points, bands at 4 k-points): 12 s on 16 vCPUs (Intel Xeon).", "r²SCAN+rVV10 single point with independent-particle optics (10 atoms, 150 k-points, 75-point k-mesh for the optics, 70 bands, k·p interpolation between the k-points): 59 s on 4 vCPUs (Intel Xeon).", "r²SCAN+rVV10 single point with independent-particle optics (10 atoms, 150 k-points, 1 k-point for the optics, 17 empty bands): 20 s on 4 vCPUs (Intel Xeon).", "Together these used 8.5 vCPU-minutes."]}}